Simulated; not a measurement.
{"formula": "Fe2BiO", "space_group": "I4_1/amd", "property": "a calculation that gave no result", "of": {"calculation": "small strains"}, "method": {"name": "small strains, for the crystal as relaxed in r²SCAN", "program": "The DFT code for the ground state"}, "notes": ["The remaining notes are on the crystal's structure and ground state.", "r²SCAN can give a metal moments that are too large, or that the real one lacks, and can choose the wrong order."], "structure": {"origin_choice": 2, "cell": {"a": 4.951, "c": 11.571}, "sites": [["Fe", "8c", 0, 0, 0], ["Bi", "4b", 0, 0.25, 0.375], ["O", "4a", 0, 0.75, 0.125]], "relaxed_in": "r²SCAN", "starting_structure": "a calculated one from the Alexandria database"}, "ground_state": {"method": "r²SCAN", "program": "dft", "energy_above_hull_meV_per_atom": 403, "magnetic_order": "antiferromagnetic"}, "notes_on_the_results": {"notes": ["A strained cell's electrons did not reach self-consistency."]}, "run_times": {"this_calculation": ["r²SCAN relaxation in a fixed cell for the elastic constants (8 atoms, 14×14×14 k-mesh, spin-polarised, 7 steps): 18 min on 16 vCPUs (Intel Xeon).", "r²SCAN relaxation in a fixed cell for the elastic constants, with its SCF unconverged, 3 runs (8 atoms, 14×14×14 k-mesh, spin-polarised): 7.8 to 10 min each on 16 vCPUs (AMD EPYC), summing to 28 min.", "r²SCAN relaxation in a fixed cell for the elastic constants, with its SCF unconverged (8 atoms, 14×14×14 k-mesh, spin-polarised): 2.6 min on one H100 GPU.", "Together these used 12 vCPU-hours and 2.6 min of an H100."]}}